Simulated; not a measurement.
{"formula": "Sr4Tl3Pb", "space_group": "I4/mmm", "property": "magnetic ground state among collinear orders", "method": {"name": "r²SCAN", "program": "dft", "known_error": "On metals with no moment on V to Ni or in an f shell in our tests, it told rightly whether a magnet has a net moment or is an antiferromagnet in 4 of 7, gave moments to 7 of 18 that have no magnetic order, and made weak magnets' moments several times too large. Its competing phases and elements may have used any of our builds. Put on one zero, their energies agreed within 0.13 meV per atom in nine of ten, but about one magnetic run in fifty ended in another state."}, "notes": ["The moments are spins alone, and a site's is that within a sphere whose radius is about 0.4 of its atom's shortest bond.", "A label such as Tl1 counts that element's sites, in the structure's order.", "The values with spin–orbit coupling rest on a further run, with no atom moved and the spins started along c. All the others leave it out."], "caution": "Some of these results are doubtful; see the notes after them.", "structure": {"cell": {"a": 5.753, "c": 16.441}, "sites": [["Sr", "8g", 0, 0.5, 0.1255], ["Tl", "2a", 0, 0, 0], ["Tl", "4e", 0, 0, 0.248], ["Pb", "2b", 0, 0, 0.5]], "relaxed_in": "r²SCAN", "starting_structure": "a calculated one from the Alexandria database"}, "values": {"magnetic_order": "antiferromagnetic", "kind_of_order_is_decided_in_this_method": true, "net_moment_μB_per_formula_unit": 0.0, "site_moments_μB": {"Tl1": [0.13, -0.13], "Tl2": [0.2, -0.2], "Pb": [0.07, -0.07]}, "with_spin_orbit": {"sizes_of_spin_moments_μB": {"Tl": 0.13}}, "without_it_on_the_same_k_points": {"sizes_of_spin_moments_μB": {"Tl": 0.15}}, "list_of_orders": [{"order": "the ground state's order (spins opposed in all of the Tl2–Tl2 pairs at 4.05 Å)", "energy_meV_per_magnetic_atom": -2.0}, {"order": "no moments", "energy_meV_per_magnetic_atom": 0}]}, "ground_state": {"method": "r²SCAN", "program": "dft", "energy_above_hull_meV_per_atom": 12}, "notes_on_the_results": {"notes": ["By their coarse meshes of k-points, the list's energies can be several meV off.", "Spins are opposed in all of the Tl2–Tl2 pairs at 4.07 Å and in all of the Tl1–Tl2 pairs at 4.08 Å. The spins form alternating (102) layers, 2.4 Å apart. Only some starts reach its moments, and DFT often gives such a metal moments that the real one lacks, so this one's may not be real.", "This is the lowest state found from nine collinear starts. The list's distances and energies, per Tl, are from rougher runs with fewer k-points, on the structure relaxed from parallel spins. With the two compared states relaxed and with the full k-points, this state lies 5.0 meV per Tl below the state without moments."]}}